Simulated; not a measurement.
{"formula": "AgGaSn", "space_group": "Imm2", "property": "relaxed structure and formation energy", "method": {"name": "r²SCAN", "program": "dft", "known_error": "On alloys and other crystals with few anions or none in our tests, it missed measured formation enthalpies by 0.05 eV per atom and volumes by 1.5% on average. Its competing phases and elements may have used any of our builds. Put on one zero, their energies agreed within 0.13 meV per atom in nine of ten, but about one magnetic run in fifty ended in another state."}, "notes": ["A learned potential took the relaxation's first steps, and DFT finished it. No distortion of lower symmetry was looked for, except any that an order of spins or orbitals brings, so the crystal may be unstable against one.", "The values with spin–orbit coupling rest on a further run, with no atom moved. All the others leave it out.", "The hull is built from a list of measured and predicted phases of these elements, in the same method. Most of those were relaxed by a learned potential and then loosely by DFT, which in a few left the potential's cell as it was.", "In our tests the cohesive energies of 22 transition metals missed by 0.4 eV per atom on average, and a compound carries its elements' errors in proportion.", "The states at the Fermi level are averaged over about 0.1 eV.", "A label such as Ag1 counts that element's sites, in the structure's order.", "The formation energy is relative to fcc Ag, α-Ga and grey Sn.", "Our list of phases has no other structure of this formula, so none was compared.", "r²SCAN puts grey tin, the reference for Sn, about 0.1 eV per atom too far below white tin, the metal (against the real difference in Mehl et al., arXiv:2010.07168). So a metal's formation energy can be about 0.1 eV too high for each Sn atom, as our fit to measured intermetallics also finds, with a wide scatter. That changes its energy above the hull only where elemental Sn is a competing phase."], "values": {"formation_energy_eV_per_atom": 0.092, "energy_above_hull_meV_per_atom": 98, "cohesive_energy_eV_per_atom": 2.9, "band_gap_eV": 0.0, "states_at_fermi_level_per_eV_per_atom": 0.27, "unenhanced_sommerfeld_coefficient_mJ_per_K2_per_mol_of_atoms": 0.64, "density_g_per_cm3": 7.54, "volume_Å3_per_atom": 21.74, "magnetic_order": "none", "formation_energy_with_spin_orbit_eV_per_atom": 0.093, "band_gap_with_spin_orbit_eV": 0.0, "states_at_fermi_level_with_spin_orbit_per_eV_per_atom": 0.27, "dimensions_of_bonding": 3, "is_polar": true, "nearest_neighbours_Å": {"Ga–Sn": 2.75, "Ag–Ag": 2.79, "Ag–Ga": 2.79}, "neighbours": {"Ag1": "2 Ag at 2.79 Å, 4 Ga (2 at 2.82 and 2 at 2.92 Å) and 4 Sn at 2.97 Å", "Ag2": "4 Ga at 2.79 Å, 2 Ag at 2.79 Å and 4 Sn (2 at 3.01 and 2 at 3.07 Å)", "Ga": "3 Sn (1 at 2.75 and 2 at 2.87 Å) and 4 Ag (2 at 2.79, 1 at 2.82 and 1 at 2.92 Å)", "Sn": "3 Ga (1 at 2.75 and 2 at 2.87 Å) and 4 Ag (2 at 2.97, 1 at 3.01 and 1 at 3.07 Å)"}, "shortest_distances_of_other_pairs_Å": {"Ga–Ga": 3.07, "Sn–Sn": 3.67}, "lowest_mixture_of_other_formulas": [{"formula": "Ag3Ga", "space_group": "R3", "share_of_atoms": 0.444, "formation_energy_eV_per_atom": -0.014, "structure_is_by_analogy": true}, {"formula": "Sn", "share_of_atoms": 0.333}, {"formula": "Ga", "share_of_atoms": 0.222}], "energy_above_that_mixture_meV_per_atom": 98}, "structure": {"cell": {"a": 4.449, "b": 12.093, "c": 4.85}, "sites": [["Ag", "2a", 0, 0, 0], ["Ag", "2b", 0, 0.5, 0.1516], ["Ga", "4d", 0, 0.127, 0.5121], ["Sn", "4d", 0, 0.3483, 0.6445]], "relaxed_in": "r²SCAN", "before_relaxation": {"source": "a calculated one from the Alexandria database", "space_group": "Imm2", "cell": {"a": 4.535, "b": 12.316, "c": 4.808}, "sites": [["Ag", "2a", 0, 0, 0], ["Ag", "2b", 0, 0.5, 0.133], ["Ga", "4d", 0, 0.1275, 0.5118], ["Sn", "4d", 0, 0.3484, 0.625]]}}, "notes_on_the_results": {"notes": ["No lower state came from starting with parallel spins."]}, "run_times": {"relaxation_and_ground_state": ["The learned potential PET-MAD, first guess at the structure, which DFT may not use (6 atoms): 13 s on 4 vCPUs (Intel Xeon).", "r²SCAN single point, 5 runs (6 atoms): from 6 s (240 k-points, light settings) to 31 s (800 k-points) on 4 vCPUs, summing to 75 s.", "r²SCAN relaxation (6 atoms, 288 k-points, 6 steps): 28 s on 4 vCPUs (Intel Xeon).", "r²SCAN relaxation (6 atoms, 800 k-points, 5 steps): 14 s on 16 vCPUs (Intel Xeon).", "r²SCAN single point with band energies (6 atoms, 320 k-points, bands at 258 k-points): 10 s on 16 vCPUs (Intel Xeon).", "r²SCAN single point with density of states (6 atoms, 144 k-points, 1,152-point k-mesh for the density of states): 23 s on 4 vCPUs (Intel Xeon).", "r²SCAN+SOC single point with density of states (6 atoms, 144 k-points, 1,152-point k-mesh for the density of states): 25 s on 16 vCPUs (Intel Xeon).", "Together these used 22 vCPU-minutes."]}}